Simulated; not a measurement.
{"formula": "Zr2V6Sb9", "space_group": "P4/nmm", "property": "magnetic ground state among collinear orders", "method": {"name": "r²SCAN", "program": "dft", "known_error": "On metals of V to Ni other than oxides and halides in our tests, it told rightly whether a magnet has a net moment or is an antiferromagnet in 82 of 96, made strong magnets' net moments 14% too large on average, and gave moments to 13 of 22 that have no magnetic order. Its competing phases and elements may have used any of our builds. Put on one zero, their energies agreed within 0.13 meV per atom in nine of ten, but about one magnetic run in fifty ended in another state."}, "notes": ["The moments are spins alone, and a site's is that within a sphere whose radius is about 0.4 of its atom's shortest bond.", "A label such as V1 counts that element's sites, in the structure's order.", "The values with spin–orbit coupling rest on a further run, with no atom moved and the spins started along c. All the others leave it out.", "Plain r²SCAN's moments in the antiferromagnetic metals that we tested were about right where the measured ones are large, but 1 to 2 μB too high where those are about 2 μB or less. Plain r²SCAN also gives moments, small or large, to many metals that have no magnetic order.", "r²SCAN's large moments on V made several metals' volumes over 5% too large in our tests."], "caution": "Some of these results are doubtful; see the notes after them.", "values": {"magnetic_order": "antiferromagnetic", "kind_of_order_is_decided_in_this_method": true, "net_moment_μB_per_formula_unit": 0.0, "site_moments_μB": {"V1": [1.74, -1.74], "V2": [1.74, -1.74, 1.72, -1.72]}, "with_spin_orbit": {"sizes_of_spin_moments_μB": {"V": 1.74}}, "without_it_on_the_same_k_points": {"sizes_of_spin_moments_μB": {"V": 1.73}}, "list_of_orders": [{"order": "the ground state's order (spins opposed in all of the V2–V2 pairs at 2.87 Å, 3/4 of the V1–V2 pairs at 2.94 Å, half of the V2–V2 pairs at 4.95 Å, half at 5.20 Å, half at 5.88 Å and all of the V1–V1 pairs at 6.98 Å)", "energy_meV_per_magnetic_atom": -4.0}, {"order": "spins opposed in all of the V2–V2 pairs at 2.87 Å, 3/4 of the V1–V2 pairs at 2.94 Å, none of the V2–V2 pairs at 4.95 Å, half at 5.20 Å, half at 5.88 Å and half of the V1–V1 pairs at 6.98 Å", "energy_meV_per_magnetic_atom": -1.4}, {"order": "spins opposed in none of the V2–V2 pairs at 2.87 Å, all of the V1–V2 pairs at 2.94 Å, none of the V2–V2 pairs at 4.95 Å, none at 5.20 Å, none at 5.88 Å and none of the V1–V1 pairs at 6.98 Å", "energy_meV_per_magnetic_atom": 0}]}, "structure": {"origin_choice": 2, "cell": {"a": 9.881, "c": 7.237}, "sites": [["Zr", "2c", 0.25, 0.25, 0.088], ["Zr", "2c", 0.25, 0.25, 0.5927], ["V", "4d", 0, 0, 0], ["V", "8i", 0.25, 0.6076, 0.1698], ["Sb", "2b", 0.75, 0.25, 0.5], ["Sb", "8i", 0.25, 0.0001, 0.8236], ["Sb", "8j", 0.0787, 0.0787, 0.3519]], "relaxed_in": "r²SCAN", "starting_structure": "a calculated one from the Materials Project"}, "ground_state": {"method": "r²SCAN", "program": "dft", "energy_above_hull_meV_per_atom": 56}, "notes_on_the_results": {"notes": ["By their coarse meshes of k-points, the list's energies can be several meV off.", "With no atom moved, an order that alternates from cell to cell lies 8.7 meV per V lower than the order that the search found.", "Spins are opposed in all of the V2–V2 pairs at 2.81 Å and in 3/4 of the V1–V2 pairs at 2.96 Å.", "This is the lowest state found from 54 collinear starts. The list's distances and energies, per V, are from rougher runs with fewer k-points, on the structure relaxed from parallel spins. With the two compared states relaxed and with the full k-points, this state lies 15.4 meV per V below the state that parallel spins led to. Some spins of a parallel start turned over by themselves, so there is no relaxed parallel state to compare with. The list leaves out further states, from +0.9 up.", "By our own fit to the orders' energies, the couplings compete. So a non-collinear order, which this search leaves out, is likely to be lower.", "In its magnetic order, a distortion strains the crystal by up to 0.6% and shifts atoms by up to 0.06 Å, which is averaged out in the structure that is given."]}}